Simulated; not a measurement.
{"material": "amorphous Zr₄₄Ge₃₇Hf₁₉ oxide", "nominal_atomic_percent": {"Ge": 12.33, "Hf": 6.33, "O": 66.67, "Zr": 14.67}, "how_its_cells_were_made": "The learned potential PET-MAD-S 1.6 cooled 6 melts of about 100 atoms (starting temperature 3700 to 4300 K) at 80 to 95 K/ps, with its pressure corrected to DFT's, to 45% of their starting temperature, and then to 300 K in a few ps. VASP, in r²SCAN+rVV10 without spin, then relaxed each glass's atoms and volume at 0 K. Springs kept the hot anions from pairing. So fast a quench leaves more disorder than a real glass has, and the composition may really crystallise or unmix.", "cells": 6, "density": {"method": "The volume that VASP's r²SCAN+rVV10 gave after the learned potential's quench.", "known_error": "It was 4% from the measured density (root mean square) in 45 oxide glasses and dense films.", "g_per_cm3": 5.72}, "thermal_conductivity": {"method": "Calculated by the harmonic theory of Allen and Feldman, in r²SCAN+rVV10 without spin, by our plane-wave PAW DFT code. That relaxed each cell's atoms again at its volume, to 0.003 eV/Å, and found its force constants by perturbation theory, at 500 eV and Γ. They were interpolated to 4×4×4 wavevectors, with the long-ranged forces of the Born charges. A mode's diffusivity sums its couplings to the others by the heat flux, and we gave that sum's delta function a Gaussian's standard deviation of 1.1 to 1.2 meV, which is four spacings of the lower half of the modes. The modes have Bose–Einstein statistics, and the structure is frozen at every temperature. Anharmonicity, the long free paths of sound waves, any electrons' heat and a film's interfaces are left out.", "known_error": "It usually reads low, and it failed its check on films. For about 55 bulk oxide glasses at room temperature, it gave a median 0.8 of the measured value, and 0.65 to 1.1 for eight in ten. About a quarter of those were measured as diffusivities, which we multiplied by our own heat capacities. For 19 oxide and nitride films the median was 0.8 too, but that range was 0.5 to 1.6, and it predicted the changes between one laboratory's films no better than assuming none. In–Zn and In–Ga–Zn oxides read 0.45 to 0.75, and no oxide of Hf or Zr could be checked. Other temperatures are nearly unchecked, and the cold values can be much lower still, as Si₃N₄'s was at 100 K.", "numerical_tests": "In tests on three to fourteen oxide cells each, other k-points, a higher cutoff or HSE06 moved the value at 300 K by under 2%. Twice the atoms moved Al₂O₃'s by 2%, and SiO₂'s by −1 ± 8%. VASP's force constants, with our own sum, agreed within 3% in two cells.", "cautions": ["Some of these results are doubtful; see the notes after them."], "at_300_k_w_per_m_k": 0.813, "its_standard_error_over_the_cells": 0.01, "by_cell_at_300_k_w_per_m_k": {"1": 0.843, "2": 0.772, "3": 0.795, "4": 0.786, "5": 0.849, "6": 0.833}, "thermal_diffusivity_at_300_k_mm2_per_s": 0.342, "by_temperature_w_per_m_k": {"100 K": 0.412, "150 K": 0.567, "200 K": 0.677, "250 K": 0.756, "300 K": 0.813, "400 K": 0.886, "500 K": 0.928, "600 K": 0.953}, "notes_on_the_results": {"cautions": ["In cell 5, some interpolated modes away from Γ are imaginary, and are left out."]}}, "minimum_thermal_conductivity": {"method": "Cahill and Pohl's formula, for comparison, with the speeds of sound from Voigt's averages of VASP's r²SCAN+rVV10 elastic constants. For those a learned potential proposed how the ions follow a strain.", "known_error": "For about 75 oxides and nitrides, the value at 300 K was a median 1.0 times the measured one, and 0.7 to 1.6 for eight in ten. Such cells' Young's moduli average about a fifth under the measured ones, so the speeds are probably a tenth low.", "longitudinal_and_transverse_speeds_km_per_s": [5.07, 2.61], "at_300_k_w_per_m_k": 0.93, "at_high_temperature_w_per_m_k": 1.0}, "thermodynamics": {"method": "Our harmonic sums over the same r²SCAN+rVV10 modes of our DFT code, at constant volume.", "known_error": "They weren't checked against measurements. They leave out anharmonicity, expansion, the glass transition and the configurational entropy.", "heat_capacity_j_per_g_k": {"100 K": 0.169, "150 K": 0.256, "200 K": 0.325, "250 K": 0.376, "300 K": 0.415, "400 K": 0.466, "500 K": 0.495, "600 K": 0.514}, "vibrational_entropy_at_300_k_j_per_k_and_mole_of_atoms": 19.0, "zero_point_energy_mev_per_atom": 72.1}, "vibrations": {"method": "Our sums over the same harmonic r²SCAN+rVV10 modes and Allen–Feldman diffusivities of our DFT code, with the cells pooled. A participation ratio is 1 where all atoms share a mode's energy equally.", "known_error": "They weren't checked against measurements. In four cells of various glasses, VASP's wavenumbers agreed within about 5 cm⁻¹ (root mean square). So small a cell describes the lowest band poorly, and overstates a localised mode's participation ratio.", "columns": ["per cent of the modes", "their mean diffusivity in mm²/s", "per cent of the conductivity at 300 K", "their mean participation ratio at Γ", "per cent of the infrared intensity at Γ, by the Born charges of every cell"], "by_wavenumber_per_cm": {"0 to 100": [7.9, 0.622, 19.3, 0.26, 0.8], "100 to 200": [18.0, 0.406, 27.7, 0.37, 4.5], "200 to 300": [17.9, 0.329, 20.8, 0.43, 12.6], "300 to 400": [13.9, 0.262, 11.5, 0.38, 19.2], "400 to 500": [12.7, 0.242, 8.4, 0.3, 21.3], "500 to 600": [9.0, 0.245, 5.1, 0.23, 14.7], "600 to 700": [6.5, 0.279, 3.4, 0.19, 11.2], "700 to 800": [7.0, 0.243, 2.6, 0.19, 8.2], "800 to 900": [5.7, 0.177, 1.2, 0.12, 6.1], "900 to 1000": [1.3, 0.077, 0.1, 0.04, 1.3], "1000 to 1100": [0.1, 0.009, 0.0, 0.01, 0.1]}}, "dielectric_response": {"method": "Perturbation theory in r²SCAN+rVV10 by our DFT code, on a shifted 2×2×2 mesh, with the ions' part from the harmonic modes at Γ. One soft mode can dominate that part in a cell, so these are medians over every cell.", "known_error": "These weren't themselves checked against measurements. In 356 oxide cells both constants were a median 2% above those of a method in VASP, whose static constant erred by about 25% against measured oxides. That one was 1.6 to 1.8 times too high for five of nine films with much La or Zr, and only 0.4 to 0.6 of the four highest measured constants, those of Nb₂O₅, SrTa₂O₆, LaLuO₃ and a bismuth borate.", "electronic_dielectric_constant": 3.97, "static_dielectric_constant": 15.8, "mean_born_charges_e": {"Ge": 3.66, "Hf": 4.97, "O": -2.26, "Zr": 5.05}}, "run_times": ["r²SCAN+rVV10 relaxation, perturbation theory with a field and Allen–Feldman sums in our DFT code, 6 runs (99 to 102 atoms): 647 to 722 s each on 16 vCPUs (AMD EPYC)."]}